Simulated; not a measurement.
{"formula": "SrMg14NiO16", "space_group": "P4/mmm", "property": "lattice thermal conductivity", "of": {"temperature_K": 600}, "method": {"name": "the phonons' Boltzmann equation with three-phonon, four-phonon and isotope scattering but none by spins, and wave-like tunnelling between branches, on forces from r²SCAN+U", "program": "The DFT code, phono3py 4.13 and FourPhonon 1.3, with our own scripts for the force constants", "known_error": "In our tests near 300 K, some in PBEsol, crystals that were too anharmonic for this method or had imaginary modes came out at 0.3 to 4 times the measured value."}, "notes": ["Sr and Mg are ordered here on sites with like surroundings, over which a real sample may mix them at random. The conductivity is the ordered model's. Scattering by disorder is left out, so the disordered alloy's may be several times lower, above all where it mixes unlike masses.", "The forces are those of the antiferromagnetic state that was calculated, at 0 K. Heat that the spins carry is left out, and so is their scattering of phonons. That scattering would lower the lattice's part, above all where the spins are disordered. In our test at 300 K, MnF₂, MnO and MnTe, and NiO and Fe₂O₃ with a U, came out at 0.7 to 1.4 times their measured conductivities, but Cr₂O₃ at 3.4 times.", "An element's sites are numbered in the order in which the structure lists them.", "Wavevectors q are in the reciprocal axes of the conventional cell.", "The remaining notes are on the crystal's structure and ground state.", "In our tests on oxides of divalent Mn or Ni, the gap in r²SCAN with a U was mostly too narrow, by up to 1.8 eV.", "r²SCAN+U can choose the wrong magnetic order, or give one to a crystal that really has none."], "caution": "Some of these results are doubtful; see the notes after them.", "values": {"conductivity_W_per_m_K": null}, "structure": {"cell": {"a": 8.547, "c": 4.337}, "sites": [["Sr", "1a", 0, 0, 0], ["Mg", "2f", 0, 0.5, 0], ["Mg", "4j", 0.2564, 0.2564, 0], ["Mg", "4m", 0.2598, 0, 0.5], ["Mg", "4o", 0.2526, 0.5, 0.5], ["Ni", "1c", 0.5, 0.5, 0], ["O", "1b", 0, 0, 0.5], ["O", "1d", 0.5, 0.5, 0.5], ["O", "2e", 0, 0.5, 0.5], ["O", "4k", 0.2507, 0.2507, 0.5], ["O", "4l", 0.2721, 0, 0], ["O", "4n", 0.2538, 0.5, 0]], "relaxed_in": "r²SCAN+U (U = 2.4 eV on Ni)", "starting_structure": "a calculated one from the Materials Project"}, "ground_state": {"method": "r²SCAN+U", "program": "dft", "energy_above_hull_meV_per_atom": 99, "magnetic_order": "antiferromagnetic"}, "notes_on_the_results": {"notes": ["The conductivity isn't settled, since at 600 K the calculated widths of its phonons are on average 14.9% of their frequencies, and we trust this perturbation theory only up to 8%. The fitted force constants give no imaginary phonon.", "The solution itself came to 1.97 W/(m K), as a mean over directions. That and the figures below may be far off, and count as no values. In our tests, crystals that were too anharmonic mostly came out at 0.4 to 0.9 times their measured conductivities, but CuI at 4 times. The force constants were fitted to the forces in 22 randomly displaced supercells, with Born charges found by perturbation theory with PBEsol+U, on the crystal as relaxed in that, with a U of 6.2 eV on Ni.", "By direction, the solution came to 2.06 W/(m K) in the plane of a and b, and 1.80 along c.", "The heat capacity is 3.90 MJ/(m³ K). In displacements as large as classical thermal motion's, the cubic forces are 18% of the harmonic ones. The strongest bonds set that figure, which says little of a loosely held atom. Over all the modes, most of which carry little heat, the phonons' widths are on average 14.9% of their frequencies. Four-phonon collisions make 27% of the scattering of those that carry the heat.", "Half of the heat is carried by phonons below 125 cm⁻¹, and nine tenths below 463, in a spectrum that reaches 812. Half is carried by free paths of over 1.4 nm, in modes that hold 0.78% of the heat capacity. Half is carried by phonons that are faster than 4.3 km/s, and half by those that live longer than 0.44 ps. These medians follow whichever modes still carry the heat, so more scattering can raise them.", "By frequency, in steps of 100 cm⁻¹ from zero, the shares of the heat are 41, 21, 12, 10, 8 and 4%, with 4% above 600. By branch, counted from the lowest at each wavevector, the first 6 carry 1, 29, 9, 5, 12 and 1%, and the other 90 together 43%.", "These are the 8 modes with the largest shares of the heat on this mesh of 225 wavevectors, each with its number of equivalent wavevectors, its frequency, speed and lifetime, and their joint share: branch 2 at q = (1/5, 0, 0), ×4, 44 cm⁻¹, 5.5 km/s, 16 ps, 25.0%; branch 3 at q = (2/5, 1/5, 0), ×8, 94 cm⁻¹, 4.3 km/s, 3.8 ps, 5.1%; branch 5 at q = (1/5, 0, 1/9), ×8, 101 cm⁻¹, 8.2 km/s, 0.68 ps, 4.3%; branch 5 at q = (1/5, 1/5, 1/9), ×8, 125 cm⁻¹, 8.2 km/s, 0.46 ps, 2.6%; branch 4 at q = (1/5, 0, 0), ×4, 66 cm⁻¹, 8.0 km/s, 0.67 ps, 2.2%; branch 5 at q = (0, 0, 1/9), ×2, 69 cm⁻¹, 7.6 km/s, 1.2 ps, 2.0%; branch 2 at q = (2/5, 0, 0), ×4, 84 cm⁻¹, 4.6 km/s, 1.8 ps, 1.4%; branch 2 at q = (1/5, 1/5, 1/9), ×8, 71 cm⁻¹, 4.8 km/s, 0.51 ps, 1.0%. The modes nearest Γ also stand for the longer waves that the mesh misses, so their shares, and those of the lowest frequencies, depend on the mesh. The four-phonon rates are sampled at random, so the lifetime and share of a mode that is scattered mostly that way can be far off.", "It would be 27% higher without four-phonon scattering, 1% higher with one isotope of each element, and 1% lower by relaxation times, which treat every collision as resisting the flow. Tunnelling between modes gives 59% of it, or 1.2 W/(m K), which is left out of the shares of the heat above. Our own correction for the longest sound waves, which phono3py's mesh samples poorly, gives 6% of the conductivity. In grains of 100 nm, whose walls scatter every phonon, it is 1.84 W/(m K), or 93% as much. That includes 1.2 W/(m K) of tunnelling, which was calculated again with the walls' scattering added to the modes' widths. Of the heat in those grains, tunnelling aside, half is carried below 154 cm⁻¹ and nine tenths below 488, and the lowest three branches carry 29%. With tunnelling, the conductivity within such a grain is 1.87 W/(m K) along a, 1.87 along b and 1.78 along c. Tunnelling isn't calculated again for the mean values without four-phonon scattering and with one isotope of each element, but is held at 1.2 W/(m K).", "By the fitted force constants, the lowest optical mode at Γ is 46 cm⁻¹, moving the atoms mostly perpendicular to c, with 52% of its kinetic energy on O (41% on O1), 32% on Sr and 16% on Mg (11% on Mg3); and the lowest mode of the waves that double the cell, at X, is 36 cm⁻¹, moving the atoms mostly perpendicular to c, with 43% of its kinetic energy on Sr, 38% on O (29% on O1) and 19% on Mg (11% on Mg3). Under 40 cm⁻¹ the fit can be off by tens of cm⁻¹, and can hide a weak instability. A mode can be low because its atoms are heavy, so these shares needn't show which atom is held most loosely.", "At 600 K its phonons are strongly damped. Heat then also shifts their frequencies, which is left out, and can change the value by a third or more. This cell is nearly made up of copies of a smaller one, whose branches it folds together, so tunnelling's share isn't settled. In our test, on structures that a learned potential relaxed and with its forces, practically pure MgO, Si and AlN in cells of 16 to 64 atoms got 11 to 25% less conductivity than in their own cells, and up to 22% of it counted as tunnelling, against under 1%.", "A separate calculation of its harmonic spectrum, by frozen waves, found no imaginary mode at its own wavevectors."]}, "run_times": {"this_property": ["Drawing of randomly displaced supercells: 5 s on 4 vCPUs (AMD EPYC).", "r²SCAN+U single point, 26 runs (spin-polarised): from 22 s (192 atoms, 2 k-points) to 3.1 min (320 atoms, 4 k-points) on 16 vCPUs, summing to 30 min.", "PBEsol+U single point, 2 runs (64 atoms, spin-polarised): 10 s (3×3×3 k-mesh) and 62 s (81 k-points) on 16 vCPUs (Intel Xeon).", "PBEsol+U relaxation (64 atoms, 3×3×3 k-mesh, spin-polarised, 5 steps): 12 s on 16 vCPUs (AMD EPYC).", "PBEsol+U single point with band energies, 2 runs (64 atoms, 81 k-points, spin-polarised): 11 s (bands at 3 k-points) and 24 s (bands at 25 k-points) on 16 vCPUs (AMD EPYC).", "PBEsol+U DFPT permittivity and Born charges with their ground state (64 atoms, 3×3×3 k-mesh, further k-points of its own for the field's response, spin-polarised): 57 s on 16 vCPUs (AMD EPYC).", "phono3py and FourPhonon, phonon Boltzmann transport with three-phonon scattering and randomly sampled four-phonon processes, after a fit of force constants to given forces (32 atoms, 225 three-phonon q-points): 4.9 min on 16 vCPUs (AMD EPYC).", "Together these used 10 vCPU-hours."]}}